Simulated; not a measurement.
{"formula": "SrIrIn2", "space_group": "Cmcm", "property": "core-level shift in X-ray photoemission", "of": {"line": "In 3d", "reference": "indium, in space group 139"}, "method": {"name": "r²SCAN without spin–orbit coupling, with a core electron lifted to the Fermi level on one atom in a supercell of 48 atoms, and the valence electrons relaxed (ΔSCF). Our own script subtracts the reference crystal's result", "program": "VASP 6.6.1", "known_error": "In our tests on 43 lines of metals it missed the measured shifts by 0.3 eV on average, and Pd's and Pt's in intermetallics were about 0.6 too high."}, "notes": ["A positive shift is a higher binding energy than the reference's. The initial-state part is from the level's depth in the ground state, and the screening part is positive where the hole is screened less well than in the reference. Satellites, vibrations and surfaces are left out.", "The level's depth is from the crystal's own cell, and the screening part from two runs of the supercell with the same settings, with the hole and without. There the hole's atom is a species of its own, and the others may have softer PAW files.", "The reference was calculated at its measured structure."], "structure": {"cell": {"a": 4.398, "b": 11.091, "c": 7.96}, "sites": [["Sr", "4c", 0, 0.0593, 0.25], ["Ir", "4c", 0, 0.7814, 0.25], ["In", "8f", 0, 0.3429, 0.054]], "relaxed_in": "r²SCAN", "starting_structure": "a calculated one from the Materials Project"}, "values": {"binding_energy_from_the_fermi_level_eV": 443.44, "binding_energy_shift_eV": -0.46, "initial_state_part_eV": -0.45, "screening_part_eV": -0.01, "counted_from": "the Fermi level", "reference_counted_from": "the Fermi level"}, "ground_state": {"method": "r²SCAN", "program": "our DFT code", "energy_above_hull_meV_per_atom": 0, "magnetic_order": "none"}, "run_times": {"this_property": ["VASP, r²SCAN ground state with its core levels, 2 runs: 42 s (1 atom, 20×20×20 k-mesh) and 2.8 min (8 atoms, 540 k-points) on 16 vCPUs (AMD EPYC).", "VASP, r²SCAN ΔSCF core-level binding energy from a ground state and a core-hole run, 2 runs: 4.8 min (27 atoms, 75 k-points) and 14 min (48 atoms, 3×3×3 k-mesh) on 16 vCPUs (AMD EPYC).", "Together these used 5.9 vCPU-hours.", "Its runs, timed or not, include those on its reference."]}}